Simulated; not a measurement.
{"formula": "Sr4PtAu", "space_group": "P4/mmm", "property": "Bader charges", "method": {"name": "r²SCAN, with Bader's analysis of the density", "program": "our DFT code", "known_error": "In our tests on over 100 crystals, our DFT code's and VASP's mean charges of an element differed by 0.01 e in the median, and by about 0.3 e at most, in perchlorates, where our DFT code's match a calculation with all the electrons."}, "notes": ["A Bader charge is not an oxidation state: in a salt it's usually smaller, and in an alloy it also counts how the atoms share the space.", "Our own script averages the atoms' charges, and gives any maximum of the density on a bond between two like atoms of a non-metal or metalloid to those atoms.", "Electrons between the atoms, as in an electride, count as an atom's unless the density has a maximum there.", "The values leave out spin–orbit coupling."], "values": {"mean_charges_e": {"Sr": 1.2, "Pt": -2.49, "Au": -2.31}, "mean_basin_volumes_Å3": {"Sr": 24.7, "Pt": 54.5, "Au": 56.7}}, "structure": {"cell": {"a": 5.291, "c": 7.506}, "sites": [["Sr", "4i", 0, 0.5, 0.2426], ["Pt", "1a", 0, 0, 0], ["Au", "1d", 0.5, 0.5, 0.5]], "relaxed_in": "r²SCAN", "starting_structure": "a calculated one from the Alexandria database"}, "ground_state": {"method": "r²SCAN", "program": "our DFT code", "energy_above_hull_meV_per_atom": 39, "magnetic_order": "none"}, "run_times": {"this_property": ["Our DFT code, r²SCAN single point with Bader charges (6 atoms, 490 k-points): 13 s on 4 vCPUs (AMD EPYC)."]}}